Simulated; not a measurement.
{"formula": "Sr2Mn2OSe2F2", "space_group": "I4/mmm", "property": "infrared spectrum", "method": {"name": "r²SCAN, from the harmonic vibrations at Γ and the Born charges, with those charges from Berry phases, and with the electronic permittivity in HSE06", "program": "dft", "known_error": "In our tests of r²SCAN on 200 measured infrared and Raman lines of 41 crystals, half of the frequencies were within 1.6% and nine in ten within 7%, soft ones worst, but no intensity was compared with a measurement; none of those tests was on a magnet."}, "notes": ["By symmetry, the optical modes are 2A1g + B1g + 3Eg, seen in Raman spectra alone; 4A2u + 5Eu, seen in infrared spectra alone; and B2u, seen in neither.", "Only a few kinds of bond are examined in naming a mode's motion, so it may also stretch others.", "The lines are at their harmonic, transverse frequencies. Stability away from Γ wasn't calculated. Intensities are areas, averaged over directions and for a mole of the formula as it's written. A relative one has the largest as 100, and is null where symmetry forbids the line. Brackets give the direction of the field that is absorbed. Only the main shares of the kinetic energy are given.", "The remaining notes are on the crystal's structure and ground state.", "r²SCAN can choose the wrong magnetic order, or give one to a crystal that really has none."], "caution": "Some of these results are doubtful; see the notes after them.", "values": {"infrared_active_lines": 9, "strongest_line_cm-1": 433, "its_intensity_km_per_mol": 1560, "total_intensity_km_per_mol": 3963, "highest_polar_longitudinal_frequency_cm-1": 500, "lines": [{"frequency_cm-1": 64, "symmetry": "A2u (∥ c)", "relative_intensity": 9, "raman_active": false, "kinetic_energy": "Sr 52%, O 20%, Se 15%"}, {"frequency_cm-1": 73, "symmetry": "B2u", "relative_intensity": null, "raman_active": false, "kinetic_energy": "Mn 100%"}, {"frequency_cm-1": 73, "symmetry": "Eu (⊥ c)", "relative_intensity": 3, "raman_active": false, "kinetic_energy": "Mn 56%, Sr 33%"}, {"frequency_cm-1": 96, "symmetry": "Eg", "relative_intensity": null, "raman_active": true, "kinetic_energy": "Se 61%, Sr 39%"}, {"frequency_cm-1": 119, "symmetry": "Eu (⊥ c)", "relative_intensity": 51, "raman_active": false, "kinetic_energy": "Se 64%, Mn 19%"}, {"frequency_cm-1": 130, "symmetry": "Eg", "relative_intensity": null, "raman_active": true, "kinetic_energy": "Sr 59%, Se 39%"}, {"frequency_cm-1": 148, "symmetry": "A1g", "relative_intensity": null, "raman_active": true, "kinetic_energy": "Se 50%, Sr 50%"}, {"frequency_cm-1": 155, "symmetry": "A2u (∥ c)", "relative_intensity": 15, "raman_active": false, "kinetic_energy": "Se 45%, Mn 36%"}, {"frequency_cm-1": 174, "symmetry": "Eu (⊥ c)", "relative_intensity": 2, "raman_active": false, "kinetic_energy": "Mn 91%"}, {"frequency_cm-1": 185, "symmetry": "A1g", "relative_intensity": null, "raman_active": true, "kinetic_energy": "Sr 50%, Se 50%"}, {"frequency_cm-1": 224, "symmetry": "A2u (∥ c)", "relative_intensity": 22, "raman_active": false, "kinetic_energy": "O 51%, F 27%, Mn 18%"}, {"frequency_cm-1": 228, "symmetry": "Eu (⊥ c)", "relative_intensity": 38, "raman_active": false, "kinetic_energy": "F 83%, Sr 17%"}, {"frequency_cm-1": 232, "symmetry": "B1g", "relative_intensity": null, "raman_active": true, "kinetic_energy": "F 100%"}, {"frequency_cm-1": 291, "symmetry": "Eg", "relative_intensity": null, "raman_active": true, "kinetic_energy": "F 98%"}, {"frequency_cm-1": 321, "symmetry": "A2u (∥ c)", "relative_intensity": 14, "raman_active": false, "kinetic_energy": "F 58%"}, {"frequency_cm-1": 433, "symmetry": "Eu (⊥ c)", "relative_intensity": 100, "raman_active": false, "kinetic_energy": "O 87%", "motion": "stretches Mn–O"}]}, "structure": {"cell": {"a": 4.128, "c": 18.972}, "sites": [["Sr", "4e", 0, 0, 0.1767], ["Mn", "4c", 0, 0.5, 0], ["O", "2a", 0, 0, 0], ["Se", "4e", 0, 0, 0.4002], ["F", "4d", 0, 0.5, 0.25]], "relaxed_in": "r²SCAN", "starting_structure": "a calculated one from the Materials Cloud three-dimensional crystals database, as copied in the data set Massive Atomic Diversity"}, "ground_state": {"method": "r²SCAN", "program": "dft", "energy_above_hull_meV_per_atom": 0, "magnetic_order": "antiferromagnetic"}, "notes_on_the_results": {"notes": ["The field's k-mesh was a little too coarse. So HSE06's response is corrected by half of the change that PBEsol+U shows from that mesh to a converged one, since HSE06's electronic permittivity changed by about that share in our tests. Uncorrected, the mean electronic permittivity is 4.53. In our tests HSE06's electronic permittivity was 5% below the measured one in MnO, and 7 to 25% below PBEsol+U's in four oxides.", "The Born charges, as means over directions and each element's atoms, are 2.76 for Sr, 2.42 for Mn, −2.61 for O, −2.23 for Se and −1.65 for F. A line's dipole needn't follow from the mean Born charges, since their principal values run from 1.31 to 2.98 for Mn, from −3.42 to −1.00 for O, from −2.48 to −1.72 for Se and from −2.26 to −1.35 for F.", "The remaining notes are on the crystal's structure and ground state.", "Without a U, the gap in r²SCAN of a compound with moments on an open d shell can be several times too narrow."]}, "run_times": {"this_property": ["r²SCAN finite-difference Γ-point phonons with their ground state (9 atoms, 100 k-points, spin-polarised): 3.6 min on 16 vCPUs (AMD EPYC).", "r²SCAN single point with Berry-phase polarisation, 8 runs (9 atoms, 7×7×7 k-mesh, spin-polarised): 1.9 to 2.8 min each on 4 vCPUs (AMD EPYC), summing to 20 min.", "r²SCAN single point with Berry-phase polarisation, 5 runs (9 atoms, 7×7×7 k-mesh, spin-polarised): 75 to 98 s each on 16 vCPUs (AMD EPYC), summing to 7.4 min.", "HSE06 single point (9 atoms, 25 k-points, spin-polarised): 22 s on 16 vCPUs (AMD EPYC).", "HSE06 DFPT permittivity and Born charges with their ground state (9 atoms, 25 k-points, spin-polarised): 14 min on 16 vCPUs (AMD EPYC).", "PBEsol+U single point, 2 runs (9 atoms, spin-polarised): 11 s (64 k-points) and 19 s (243 k-points) on 4 vCPUs (AMD EPYC).", "PBEsol+U single point with band energies (9 atoms, 243 k-points, bands at 94 k-points, spin-polarised): 14 s on 16 vCPUs (AMD EPYC).", "PBEsol+U single point with band energies (9 atoms, 243 k-points, bands at 34 k-points, spin-polarised): 21 s on 4 vCPUs (AMD EPYC).", "PBEsol+U DFPT permittivity and Born charges with their ground state (9 atoms, 25 k-points, spin-polarised): 86 s on 4 vCPUs (AMD EPYC).", "PBEsol+U DFPT permittivity and Born charges with their ground state (9 atoms, 100 k-points, 240-point k-mesh for the field's response in a reduced basis, 400-point k-mesh for the sum of the electric susceptibility, spin-polarised): 6.2 min on 16 vCPUs (Intel Xeon).", "Together these used 10 vCPU-hours."]}}